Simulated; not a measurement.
{"formula": "BaCu3V2O8(OH)2", "space_group": "C2/m", "property": "phonon spectrum", "method": {"name": "harmonic phonons by finite displacements in r²SCAN", "program": "Our DFT code for the forces and phonopy 4.13 for the interpolation, with our own scripts for the force constants and sums", "known_error": "In our tests of r²SCAN, 11 of 136 crystals with a measured structure had an imaginary mode, and in 7 crystals whose lowest mode was at 20i to 73i cm⁻¹, VASP's lay within 9 cm⁻¹ of it."}, "notes": ["The force constants are from frozen waves at 6 distinct wavevectors, on a superlattice that is at least 11 Å across.", "Its magnetic state has less symmetry than its space group, as has any distortion that comes with it, which can split modes, and where it makes two kinds of one named point, the softer is listed.", "The LO–TO splitting is from Born charges and ε∞ found by perturbation theory in our DFT code with PBEsol+U, on the crystal as relaxed in PBEsol+U, with a U of 7 eV on Cu and 2.4 eV on V, so the longitudinal modes and the highest frequency are less sure than the rest.", "The optical frequencies at Γ are without the shift of the longitudinal modes.", "The zone's boundary is listed only where a wave doubles the cell.", "The dispersion's lines are in the reciprocal axes of the conventional cell, and run from Γ up to the wave that doubles the primitive cell. A point with * is interpolated, which is least sure for the lowest branches, and can make a real mode imaginary. At ζ = 0 the longitudinal modes have their shift for that direction.", "A negative frequency is an imaginary one.", "Wavevectors q are in the reciprocal axes of the conventional cell.", "The remaining notes are on the crystal's structure and ground state.", "r²SCAN can choose the wrong magnetic order, or give one to a crystal that really has none."], "caution": "Some of these results are doubtful; see the notes after them.", "values": {"has_imaginary_modes": true, "most_imaginary_frequency_cm-1": -84, "most_imaginary_at": "q = (1, 0, 1/2)", "highest_frequency_cm-1": 2853, "optical_frequencies_at_gamma_cm-1": [-33, 22, 24, 95, 114, 115, 123, 127, 140, 153, 172, 178, 179, 184, 184, 192, 195, 202, 244, 274, 280, 295, 344, 348, 352, 359, 369, 369, 402, 410, 419, 466, 467, 524, 532, 540, 594, 676, 698, 741, 745, 827, 837, 880, 881, 1099, 1106, 1125, 1134, 2707, 2733], "highest_longitudinal_frequency_at_gamma_cm-1": 2853, "frequencies_at_zone_boundary_cm-1": {"q = (1, 0, 1/2)": [-84, 23, 36, 83, 88, 93, 96, 99, 130, 141, 150, 151, 167, 170, 176, 177, 202, 203, 207, 217, 221, 238, 257, 259, 291, 335, 335, 359, 361, 364, 381, 402, 410, 422, 469, 471, 520, 533, 544, 586, 662, 705, 760, 770, 828, 872, 883, 893, 1099, 1107, 1132, 1137, 2720, 2720], "q = (1, 0, 0)": [-73, 33, 44, 93, 95, 102, 111, 112, 135, 138, 145, 157, 166, 170, 171, 177, 194, 203, 211, 212, 226, 241, 242, 261, 295, 323, 333, 362, 367, 372, 383, 391, 414, 415, 463, 471, 520, 524, 543, 584, 662, 705, 771, 786, 831, 855, 892, 896, 1099, 1106, 1132, 1137, 2730, 2734], "q = (0, 0, 1/2)": [-60, -17, 38, 54, 60, 73, 98, 111, 128, 132, 138, 144, 149, 168, 175, 180, 181, 186, 202, 202, 224, 235, 273, 280, 295, 340, 353, 356, 357, 372, 380, 380, 419, 424, 461, 465, 522, 532, 539, 593, 674, 701, 746, 763, 836, 843, 876, 964, 1099, 1106, 1126, 1134, 2732, 2836], "q = (1/2, 1/2, 1/2)": [24, 60, 69, 79, 86, 92, 96, 116, 124, 126, 138, 151, 163, 169, 171, 175, 181, 185, 213, 226, 229, 242, 275, 281, 313, 329, 334, 345, 350, 368, 370, 385, 409, 424, 474, 475, 518, 528, 530, 590, 720, 733, 744, 750, 840, 853, 878, 892, 1106, 1108, 1128, 1136, 2727, 2728], "q = (1/2, 1/2, 0)": [27, 51, 54, 76, 86, 92, 104, 115, 121, 131, 137, 153, 166, 167, 172, 183, 186, 190, 201, 214, 234, 239, 271, 283, 303, 317, 335, 347, 360, 371, 382, 387, 404, 418, 475, 483, 518, 529, 532, 590, 717, 724, 743, 775, 835, 836, 881, 888, 1106, 1108, 1129, 1135, 2717, 2729]}, "dispersion_cm-1": {"(ζ, 0, 0)": {"ζ = 0": [-33, 0, 0, 0, 24, 38, 95, 114, 116, 123, 128, 142, 153, 172, 178, 179, 183, 184, 193, 197, 202, 272, 274, 280, 295, 344, 349, 352, 360, 369, 369, 402, 416, 419, 466, 467, 524, 532, 545, 597, 676, 698, 745, 794, 837, 841, 880, 916, 1099, 1106, 1125, 1138, 2733, 2738], "ζ = 1/2*": [-65, 31, 45, 61, 66, 88, 96, 106, 127, 130, 137, 140, 161, 176, 177, 179, 183, 191, 201, 206, 217, 250, 261, 273, 295, 337, 343, 355, 361, 369, 374, 398, 411, 422, 466, 467, 522, 527, 543, 592, 668, 702, 756, 790, 834, 847, 883, 910, 1099, 1106, 1129, 1137, 2707, 2757], "ζ = 1": [-73, 33, 44, 93, 95, 102, 111, 112, 135, 138, 145, 157, 166, 170, 171, 177, 194, 203, 211, 212, 226, 241, 242, 261, 295, 323, 333, 362, 367, 372, 383, 391, 414, 415, 463, 471, 520, 524, 543, 584, 662, 705, 771, 786, 831, 855, 892, 896, 1099, 1106, 1132, 1137, 2730, 2734]}, "(0, ζ, 0)": {"ζ = 0": [-33, 0, 0, 0, 22, 48, 95, 115, 120, 123, 127, 140, 153, 176, 178, 179, 184, 187, 192, 195, 235, 244, 274, 280, 295, 344, 348, 353, 359, 369, 369, 402, 410, 420, 466, 467, 525, 540, 544, 594, 676, 741, 745, 799, 827, 837, 881, 881, 1099, 1111, 1126, 1134, 2707, 2733], "ζ = 1/2*": [-15, 52, 56, 76, 93, 101, 103, 118, 128, 129, 134, 139, 158, 171, 172, 183, 188, 192, 199, 223, 233, 233, 273, 288, 304, 322, 337, 341, 358, 372, 373, 388, 414, 418, 467, 485, 520, 525, 537, 587, 719, 726, 746, 785, 825, 843, 879, 881, 1106, 1108, 1129, 1135, 2720, 2727], "ζ = 1": [-73, 33, 44, 93, 95, 102, 111, 112, 135, 138, 145, 157, 166, 170, 171, 177, 194, 203, 211, 212, 226, 241, 242, 261, 295, 323, 333, 362, 367, 372, 383, 391, 414, 415, 463, 471, 520, 524, 543, 584, 662, 705, 771, 786, 831, 855, 892, 896, 1099, 1106, 1132, 1137, 2730, 2734]}, "(0, 0, ζ)": {"ζ = 0": [-32, 0, 0, 0, 24, 26, 95, 114, 116, 123, 136, 140, 153, 172, 178, 183, 184, 185, 194, 202, 203, 266, 274, 283, 295, 344, 352, 355, 359, 369, 369, 402, 413, 419, 466, 467, 524, 532, 540, 595, 676, 698, 745, 760, 837, 842, 880, 959, 1099, 1106, 1125, 1134, 2733, 2852], "ζ = 1/4*": [-53, 13, 27, 34, 49, 72, 96, 99, 120, 129, 138, 141, 151, 170, 178, 181, 181, 190, 195, 202, 211, 255, 276, 278, 295, 343, 353, 357, 362, 364, 371, 395, 417, 422, 463, 466, 523, 532, 539, 593, 675, 699, 746, 761, 836, 843, 878, 962, 1099, 1106, 1125, 1134, 2732, 2844], "ζ = 1/2": [-60, -17, 38, 54, 60, 73, 98, 111, 128, 132, 138, 144, 149, 168, 175, 180, 181, 186, 202, 202, 224, 235, 273, 280, 295, 340, 353, 356, 357, 372, 380, 380, 419, 424, 461, 465, 522, 532, 539, 593, 674, 701, 746, 763, 836, 843, 876, 964, 1099, 1106, 1126, 1134, 2732, 2836]}}, "density_of_states": {"bin_width_cm-1": 200, "percent_of_modes": [32, 26, 15, 7, 7, 7, 0, 0, 0, 0, 0, 0, 0, 4, 0], "percent_imaginary": 1.3}, "mean_frequency_cm-1": null, "zero_point_energy_meV_per_atom": null, "vibrational_entropy_J_per_K_mol_atoms": null, "isochoric_heat_capacity_J_per_K_mol_atoms": null}, "structure": {"cell": {"a": 10.162, "b": 5.954, "c": 7.878, "beta": 118.54}, "sites": [["Ba", "2a", 0, 0, 0], ["Cu", "2c", 0, 0, 0.5], ["Cu", "4f", 0.25, 0.25, 0.5], ["V", "4i", 0.4212, 0, 0.2308], ["O", "4i", 0.2108, 0, 0.623], ["O", "4i", 0.2845, 0, 0.2949], ["O", "4i", 0.3402, 0, 0.9891], ["O", "8j", 0.0299, 0.255, 0.3184], ["H", "4i", 0.2631, 0, 0.7695]], "relaxed_in": "r²SCAN", "starting_structure": "a calculated one from the Materials Project"}, "ground_state": {"method": "r²SCAN", "program": "our DFT code", "energy_above_hull_meV_per_atom": 0, "magnetic_order": "antiferromagnetic"}, "notes_on_the_results": {"notes": ["There are imaginary modes at 4 of the 6 wavevectors that were calculated. The lowest calculated mode is 84i cm⁻¹ at q = (1, 0, 1/2). It has 70% of its kinetic energy on O, 16% on V and 13% on Cu. O moves furthest. So the crystal would distort at 0 K, unless zero-point motion prevents it. Heat can make such a structure stable, which harmonic phonons can't show.", "The sums over the modes don't count as values, since they need every mode to be real. With every imaginary mode, which is 1.3% of all, taken as a real one of the same size, the sums over the zone give a mean frequency of 495 cm⁻¹, a zero-point energy of 92.0 meV per atom, and at 298 K an entropy of 20.5 and a heat capacity of 17.3 J/(K·mol of atoms). The lowest gap in the spectrum runs from 425 to 461 cm⁻¹.", "The forces are those of its calculated antiferromagnetic order at 0 K.", "The remaining notes are on the crystal's structure and ground state.", "In its magnetic order, a distortion shifts atoms by up to 0.07 Å, which is averaged out in the structure that is given.", "Without a U, the gap in r²SCAN of a compound with moments on an open d shell can be several times too narrow."]}, "run_times": {"this_property": ["Our DFT code, r²SCAN single point, 248 runs (spin-polarised): from 20 s (36 atoms, 64 k-points) to 2.0 min (72 atoms, 32 k-points) on 16 vCPUs, summing to 4.2 h.", "Our DFT code, PBEsol+U single point, 2 runs (36 atoms, 24 k-points, spin-polarised): 29 to 34 s each on 4 vCPUs (AMD EPYC).", "Our DFT code, PBEsol+U single point (36 atoms, 100 k-points, spin-polarised): 37 s on 16 vCPUs (AMD EPYC).", "Our DFT code, PBEsol+U search for the lowest filling of the orbitals (36 atoms, 9 k-points, spin-polarised, light settings): 2.0 min on 4 vCPUs (AMD EPYC).", "Our DFT code, PBEsol+U relaxation (36 atoms, 24 k-points, spin-polarised, 8 steps): 34 s on 16 vCPUs (AMD EPYC).", "Our DFT code, PBEsol+U single point with band energies, 2 runs (36 atoms, 100 k-points, spin-polarised): 60 s (bands at 28 k-points) and 69 s (bands at 76 k-points) on 16 vCPUs (AMD EPYC).", "Our DFT code, PBEsol+U DFPT permittivity and Born charges with their ground state (36 atoms, 36 k-points, further k-points of its own for the field's response, spin-polarised): 90 s on 16 vCPUs (AMD EPYC).", "phonopy, phonon spectrum and thermal properties from given force constants (18 atoms): 11 s on 4 vCPUs (AMD EPYC).", "phonopy, phonon density of states from given force constants (18 atoms): 6 s on 4 vCPUs (AMD EPYC).", "phonopy, phonon dispersion from given force constants (18 atoms): 2 s on 4 vCPUs (AMD EPYC).", "Together these used 68 vCPU-hours."]}}